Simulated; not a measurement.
{"material": "amorphous SiO₂/largely crystalline HfO₂ with an oxide layer of 75% W and 25% Mo", "family": "dipole layers between amorphous silica and largely crystalline hafnia", "design": {"dopant": "W", "codopant": "Mo", "share": 25}, "added_cations_1e14_per_cm2": {"Mo": 1.81, "W": 5.44}, "method": "Learned potentials made this structure. NEP89 quenched the two films, and PET-MAD relaxed them, and then, with every mass set to 25 u, melted the middle of the stack at 5000 K, held it at 3200 K for 4.5 ps, cooled it to 1400 K in 9 ps and then to 100 K, and relaxed it. r²SCAN at 500 eV (PAW, Γ point, dipole correction) then relaxed it for up to 12 steps, towards 0.12 eV/Å. Atoms tagged 0 stayed where the potentials put them, and those tagged 2 moved as one body. The undoped stacks' and crystalline oxides' values were calculated beforehand in the DFT code, with the same PAW files. A threshold shift is the vacuum step of a blank, which is the same stack with a layer of HfO₂, less this stack's.", "check_against_measurements": "This method missed its check: for six elements, differences between mean shifts were 0.32 V off, where 0.25 was allowed and predicting no change gives 0.44. That supports a large change's direction, and not its size. The other quantities are unchecked. No measured shift was compared for Mo. No measured shift was compared for W.", "limits": "There is no silicon channel, gate metal or fixed charge, and the layer was put at the interface by hand. The potentials have no explicit long-range electrostatics. PET-MAD's energies favour large dipoles more than r²SCAN's do, so it probably exaggerates differences between layers. The slab's free faces can set its gap. The melt's height is fixed by an assumed volume for each oxide, which the added thickness mostly repeats.", "note": "This is one small glass. Its step scatters from glass to glass by 0.6 to 1.2 V, depending on the layer, so only the mean of many is a prediction. A state's shares are as the DFT code divides it among the atoms, and another division would give other shares.", "zero_of_the_shifts": "The blank only adds HfO₂ to HfO₂, which should shift nothing, yet its vacuum step lies 0.26 ± 0.05 V from that of the stack with no layer, for an unknown cause. So the zero of these shifts is unsure by about that much, and those from the blank were mostly more negative than the measured ones. This layer's mean shift is negative from the blank and positive from the stack with no layer, so the calculation doesn't show which way it moves a threshold.", "threshold_shift_of_all_cells_V": {"mean": -0.197, "standard_error": 0.074, "cells": 125, "mean_from_the_stack_with_no_layer": 0.069}, "r2SCAN": {"vacuum_step_hafnia_less_silica_eV": -1.384, "slab_gap_eV": 2.548, "highest_filled_state_shares": {"Si": 0.0, "O": 0.94, "Hf": 0.06, "W": 0.0, "Mo": 0.0}, "lowest_empty_state_shares": {"Si": 0.01, "O": 0.39, "Hf": 0.01, "W": 0.54, "Mo": 0.06}, "threshold_shift_V": -0.125, "largest_force_left_eV_per_angstrom": 0.1, "dopants": {"Mo": {"effective_coordination_number": 3.46, "oxygen_bond_angstrom": 1.755, "share_of_its_oxygens_on_Si": 0.0, "share_of_its_oxygens_on_Hf": 0.29}, "W": {"effective_coordination_number": 5.14, "oxygen_bond_angstrom": 1.88, "share_of_its_oxygens_on_Si": 0.17, "share_of_its_oxygens_on_Hf": 0.6}}, "Si_O_Si_bridges": 42, "oxygens_on_one_Si": 12, "O_O_bonds": 0}, "structure_from_the_learned_potentials": {"cell_angstrom": [10.5, 10.5, 31.0], "elements": "Si O O O O O O Si O Si O O Si O Si Si O O O O O O O Si O Si Si Si O Si O O Si O Si O O O Si Si O O O O O O Si Si O O O O O O Si Si O O O O O Si Si O O O O Si O Si O Si O Hf Hf O Hf Hf Hf O O Hf Hf O O Hf Hf O Hf O O O O O O O Hf O Hf Hf O O O Hf O O O O O O Hf O O Hf O O O Hf O O O Hf O O O Hf O Hf O O O O O O O Hf Hf O Hf Hf O O O O O O O O O O W O O O O O W W O O O O Mo Mo O W O W W O O O O O O O", "tags": "00010101010100010110011010101001110000010110100111100011001011001011111012222121222122121121212221111221221122111111122222211221112121211221211111111111111111111111111111111111", "positions_angstrom": [[4.192, 7.309, 6.355], [10.113, 2.678, 7.031], [5.676, 0.878, 5.233], [5.469, 4.749, 11.756], [7.445, 2.252, 6.739], [2.062, 8.243, 16.111], [2.158, 2.069, 6.51], [6.182, 9.42, 11.333], [2.629, 6.923, 6.128], [1.538, 4.02, 10.262], [1.363, 6.406, 8.456], [0.309, 5.074, 10.38], [7.486, 5.762, 8.69], [6.693, 7.176, 8.576], [5.198, 10.013, 6.052], [8.496, 0.233, 9.892], [8.448, 8.192, 6.489], [7.563, 5.071, 10.148], [7.093, 8.287, 11.974], [10.499, 6.681, 6.088], [5.989, 3.708, 5.365], [4.219, 3.073, 10.044], [1.153, 7.847, 10.783], [3.377, 1.341, 7.305], [9.587, 8.049, 12.505], [1.363, 6.176, 6.828], [8.113, 7.467, 12.918], [5.959, 2.256, 6.116], [7.129, 0.194, 10.821], [1.162, 3.162, 7.191], [6.44, 9.789, 7.074], [7.564, 3.324, 12.294], [0.499, 6.626, 9.828], [9.774, 10.098, 10.758], [8.837, 1.728, 7.336], [5.156, 6.067, 5.996], [8.263, 9.516, 8.892], [6.666, 4.734, 7.736], [5.213, 7.354, 9.193], [5.272, 0.286, 16.325], [4.788, 8.552, 5.449], [3.164, 0.844, 13.878], [4.761, 5.881, 9.659], [4.737, 2.256, 7.216], [8.575, 0.945, 14.139], [1.644, 3.34, 8.747], [6.424, 5.077, 6.142], [9.656, 0.598, 15.318], [5.031, 2.181, 12.95], [3.782, 5.9, 17.394], [7.573, 3.434, 15.192], [8.926, 6.031, 8.006], [8.643, 1.626, 8.944], [3.774, 10.405, 6.722], [4.239, 0.779, 12.639], [7.12, 4.762, 11.692], [4.245, 7.67, 7.953], [7.83, 5.786, 5.641], [5.265, 8.626, 10.233], [1.404, 4.589, 6.505], [1.295, 5.84, 17.52], [10.136, 8.504, 11.048], [8.938, 6.659, 6.496], [8.978, 0.225, 6.724], [3.765, 8.316, 18.292], [2.813, 1.052, 8.803], [9.545, 7.415, 9.935], [3.057, 1.884, 10.189], [1.757, 2.562, 10.973], [4.333, 4.631, 10.598], [7.827, 5.905, 12.603], [8.029, 9.513, 7.281], [7.908, 9.672, 22.122], [9.59, 1.522, 25.34], [4.342, 9.356, 24.239], [0.843, 7.917, 25.763], [6.091, 1.521, 25.341], [0.662, 3.148, 20.337], [9.59, 6.772, 25.339], [4.327, 9.642, 22.091], [2.592, 8.239, 23.947], [7.84, 9.359, 24.242], [2.591, 6.768, 25.336], [2.62, 3.938, 20.506], [0.837, 5.476, 25.706], [0.841, 4.105, 24.238], [9.457, 5.825, 21.68], [7.836, 5.478, 25.712], [2.645, 0.474, 21.65], [2.289, 6.842, 19.964], [7.842, 2.671, 25.766], [6.592, 9.97, 16.621], [6.091, 2.991, 23.951], [4.192, 1.794, 21.937], [7.842, 7.92, 25.767], [4.34, 7.917, 25.765], [7.839, 4.108, 24.24], [4.353, 6.889, 21.705], [9.535, 0.432, 21.63], [6.178, 0.228, 21.619], [9.301, 9.808, 16.164], [2.591, 2.989, 23.945], [4.339, 2.668, 25.765], [4.372, 8.37, 20.278], [7.836, 0.229, 25.715], [9.579, 0.269, 23.755], [10.102, 9.641, 20.132], [7.729, 6.806, 21.701], [0.843, 2.667, 25.764], [2.586, 0.264, 23.754], [2.579, 5.65, 21.627], [4.115, 9.812, 15.629], [4.374, 4.376, 22.063], [7.03, 2.147, 13.789], [1.362, 2.674, 18.479], [2.478, 9.346, 20.34], [0.717, 4.476, 22.033], [0.841, 9.355, 24.238], [9.589, 8.243, 23.951], [6.086, 0.268, 23.755], [0.837, 0.226, 25.708], [4.341, 4.106, 24.238], [2.587, 5.514, 23.753], [7.79, 1.591, 21.883], [9.504, 1.959, 20.163], [6.091, 6.769, 25.339], [6.085, 5.518, 23.753], [6.089, 5.776, 21.616], [5.658, 6.684, 19.482], [9.876, 7.133, 20.146], [4.341, 0.226, 25.71], [0.845, 9.609, 22.158], [6.092, 8.242, 23.951], [6.009, 4.223, 20.261], [9.578, 5.518, 23.754], [7.717, 2.938, 20.434], [10.02, 6.196, 18.375], [9.59, 2.993, 23.951], [2.591, 1.519, 25.338], [7.841, 8.487, 16.266], [4.34, 5.475, 25.709], [5.927, 9.478, 20.107], [7.933, 4.296, 22.024], [0.872, 7.08, 21.999], [5.958, 1.807, 20.239], [9.43, 4.626, 17.102], [3.102, 2.696, 16.248], [6.032, 7.348, 16.676], [3.172, 1.397, 19.808], [4.186, 3.268, 18.678], [4.434, 3.029, 20.453], [2.678, 3.653, 13.665], [7.685, 2.605, 18.289], [7.892, 7.756, 14.467], [5.604, 1.49, 15.257], [2.756, 4.953, 10.833], [2.341, 7.376, 17.658], [8.367, 3.278, 16.811], [9.552, 1.97, 16.292], [0.88, 8.161, 18.497], [3.55, 0.74, 11.206], [5.012, 4.278, 14.829], [3.929, 2.999, 14.589], [5.546, 6.085, 17.747], [4.59, 0.914, 17.636], [2.357, 9.902, 14.98], [8.664, 7.234, 17.526], [0.839, 8.36, 20.582], [2.864, 1.758, 17.878], [0.705, 0.318, 14.839], [0.962, 1.628, 21.654], [9.626, 4.629, 19.877], [2.084, 0.374, 17.102], [6.612, 4.754, 17.378], [2.294, 8.88, 13.64], [5.327, 10.077, 12.573]]}, "structure_after_r2SCAN": {"cell_angstrom": [10.5, 10.5, 31.0], "elements": "Si O O O O O O Si O Si O O Si O Si Si O O O O O O O Si O Si Si Si O Si O O Si O Si O O O Si Si O O O O O O Si Si O O O O O O Si Si O O O O O Si Si O O O O Si O Si O Si O Hf Hf O Hf Hf Hf O O Hf Hf O O Hf Hf O Hf O O O O O O O Hf O Hf Hf O O O Hf O O O O O O Hf O O Hf O O O Hf O O O Hf O O O Hf O Hf O O O O O O O Hf Hf O Hf Hf O O O O O O O O O O W O O O O O W W O O O O Mo Mo O W O W W O O O O O O O", "tags": "00010101010100010110011010101001110000010110100111100011001011001011111012222121222122121121212221111221221122111111122222211221112121211221211111111111111111111111111111111111", "positions_angstrom": [[4.192, 7.309, 6.355], [10.113, 2.678, 7.031], [5.676, 0.878, 5.233], [5.548, 4.688, 11.739], [7.445, 2.252, 6.739], [2.343, 8.169, 16.084], [2.158, 2.069, 6.51], [6.247, 9.371, 11.303], [2.629, 6.923, 6.128], [1.587, 4.008, 10.264], [1.363, 6.406, 8.456], [0.371, 5.078, 10.415], [7.486, 5.762, 8.69], [6.693, 7.176, 8.576], [5.198, 10.013, 6.052], [8.524, 0.23, 9.887], [8.448, 8.192, 6.489], [7.607, 5.054, 10.131], [7.176, 8.216, 11.874], [10.499, 6.681, 6.088], [5.989, 3.708, 5.365], [4.267, 3.052, 10.027], [1.192, 7.856, 10.769], [3.377, 1.341, 7.305], [9.648, 8.043, 12.497], [1.363, 6.176, 6.828], [8.176, 7.433, 12.873], [5.959, 2.256, 6.116], [7.175, 0.181, 10.841], [1.162, 3.162, 7.191], [6.44, 9.789, 7.074], [7.7, 3.298, 12.26], [0.531, 6.621, 9.841], [9.812, 10.091, 10.733], [8.837, 1.728, 7.336], [5.156, 6.067, 5.996], [8.263, 9.516, 8.892], [6.666, 4.734, 7.736], [5.213, 7.354, 9.193], [5.576, 0.185, 16.286], [4.788, 8.552, 5.449], [3.397, 0.839, 13.913], [4.794, 5.881, 9.683], [4.737, 2.256, 7.216], [8.841, 0.874, 14.047], [1.644, 3.34, 8.747], [6.424, 5.077, 6.142], [9.916, 0.458, 15.21], [5.253, 2.099, 12.9], [4.071, 5.763, 17.304], [7.877, 3.289, 15.181], [8.926, 6.031, 8.006], [8.643, 1.626, 8.944], [3.774, 10.405, 6.722], [4.399, 0.733, 12.617], [7.198, 4.724, 11.675], [4.245, 7.67, 7.953], [7.83, 5.786, 5.641], [5.281, 8.635, 10.212], [1.404, 4.589, 6.505], [1.588, 5.729, 17.436], [10.175, 8.501, 11.032], [8.938, 6.659, 6.496], [8.978, 0.225, 6.724], [4.066, 8.152, 18.275], [2.813, 1.052, 8.803], [9.571, 7.399, 9.943], [3.11, 1.865, 10.196], [1.814, 2.548, 10.973], [4.392, 4.604, 10.599], [7.907, 5.865, 12.584], [8.029, 9.513, 7.281], [8.234, 9.519, 22.115], [9.926, 1.378, 25.334], [4.678, 9.211, 24.233], [1.18, 7.772, 25.758], [6.427, 1.376, 25.335], [0.984, 2.998, 20.336], [9.926, 6.627, 25.333], [4.65, 9.496, 22.074], [2.928, 8.095, 23.941], [8.176, 9.214, 24.236], [2.928, 6.624, 25.33], [2.949, 3.77, 20.552], [1.174, 5.332, 25.7], [1.177, 3.961, 24.232], [9.775, 5.659, 21.668], [8.172, 5.334, 25.707], [2.975, 0.327, 21.635], [2.61, 6.674, 19.961], [8.178, 2.526, 25.76], [6.892, 9.873, 16.617], [6.428, 2.847, 23.945], [4.51, 1.656, 21.939], [8.178, 7.775, 25.761], [4.676, 7.772, 25.759], [8.176, 3.964, 24.234], [4.678, 6.743, 21.717], [9.862, 0.274, 21.623], [6.514, 0.064, 21.606], [9.561, 9.63, 15.995], [2.927, 2.844, 23.94], [4.675, 2.523, 25.759], [4.688, 8.206, 20.273], [8.172, 0.085, 25.709], [9.915, 0.125, 23.749], [10.388, 9.443, 20.147], [8.061, 6.654, 21.672], [1.18, 2.523, 25.758], [2.923, 0.12, 23.748], [2.915, 5.502, 21.626], [4.415, 9.726, 15.592], [4.723, 4.228, 22.056], [7.271, 2.07, 13.742], [1.703, 2.584, 18.478], [2.792, 9.192, 20.32], [1.035, 4.337, 22.018], [1.178, 9.211, 24.232], [9.926, 8.099, 23.945], [6.422, 0.124, 23.749], [1.174, 0.082, 25.702], [4.677, 3.962, 24.232], [2.924, 5.37, 23.747], [8.122, 1.434, 21.869], [9.843, 1.789, 20.161], [6.427, 6.624, 25.334], [6.421, 5.373, 23.747], [6.423, 5.628, 21.614], [5.933, 6.504, 19.493], [10.253, 6.936, 20.122], [4.678, 0.081, 25.704], [1.186, 9.463, 22.148], [6.428, 8.097, 23.945], [6.355, 4.064, 20.267], [9.915, 5.374, 23.748], [8.06, 2.778, 20.416], [10.33, 6.032, 18.325], [9.927, 2.848, 23.945], [2.927, 1.375, 25.332], [8.091, 8.353, 16.238], [4.677, 5.33, 25.703], [6.243, 9.305, 20.095], [8.271, 4.141, 22.02], [1.215, 6.955, 22.017], [6.288, 1.649, 20.233], [9.764, 4.438, 17.082], [3.465, 2.682, 16.263], [6.326, 7.225, 16.733], [3.519, 1.246, 19.78], [4.513, 3.18, 18.697], [4.779, 2.882, 20.464], [2.96, 3.661, 13.695], [8.001, 2.453, 18.273], [7.924, 7.726, 14.415], [5.895, 1.372, 15.199], [2.815, 4.922, 10.844], [2.636, 7.258, 17.61], [8.683, 3.105, 16.785], [9.829, 1.772, 16.26], [1.217, 8.04, 18.483], [3.642, 0.737, 11.214], [5.395, 4.133, 14.715], [4.207, 2.935, 14.559], [5.812, 5.93, 17.749], [4.92, 0.844, 17.598], [2.649, 9.81, 14.959], [9.016, 7.082, 17.446], [1.165, 8.208, 20.591], [3.208, 1.687, 17.859], [0.975, 0.185, 14.773], [1.299, 1.475, 21.642], [9.926, 4.449, 19.863], [2.411, 0.343, 17.028], [6.91, 4.627, 17.381], [2.639, 8.813, 13.599], [5.399, 9.97, 12.563]]}, "run_times": ["melt and quench of 2 cells with the learned potential PET-MAD, 64 runs (176 atoms): 2,081 to 5,469 s each on 4 vCPUs (AMD EPYC, Intel Xeon).", "r²SCAN relaxation, 127 runs (176 atoms): 154 to 815 s each on 16 vCPUs (AMD EPYC, Intel Xeon).", "HSE06 single point, 4 runs (176 atoms): 682 to 804 s each on 16 vCPUs (AMD EPYC, Intel Xeon)."]}